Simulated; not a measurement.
{"series": "Ions by the loss of X from Al(OSiMe3)X2, in the gas", "what_changes": "the ligand X", "about": "These values are gathered from the members' own records, and the series may have further members that aren't given here. A pair of members is compared in the methods that have both. The methods disagree on it if two put it in opposite orders, each by more than any stated margin, and it's otherwise too close to tell if one is within that margin. Signs are counted likewise. A percentage is null where the mean size is within the margin. Agreement between methods doesn't show that they're right.", "quantities": [{"quantity": "the threshold at 0 K of dissociative attachment, with the electron on what is lost, in eV", "methods_and_checks": ["A threshold is the least energy that an electron has to bring for the parts at rest, with no barrier or resonance calculated, and a negative one means that the step gives out energy. Single points in PySCF, in a triple-zeta basis with diffuse functions (quadruple zeta for CCSD(T)), on ωB97X-D3(BJ) structures, with a shared spin–orbit shift and, unless the value is vertical, zero-point energy. A member may never have been made. Each ion has the lowest form that any start reached. Other isomers weren't searched for, and may lie lower. Thresholds of attachment aren't checked against measurements."], "members": [{"member": "e⁻ + AlH2(OSiMe3) → AlH(OSiMe3) + H⁻ (X = H)", "ωB97M-V": 2.88, "PBE0-D3(BJ)": 2.78, "r²SCAN-D4": 2.71, "B2GP-PLYP-D3(BJ)": 2.99, "CCSD(T)": 2.87}, {"member": "e⁻ + AlMe2(OSiMe3) → AlMe(OSiMe3) + CH3⁻ (X = Me)", "ωB97M-V": 3.58, "PBE0-D3(BJ)": 3.46, "r²SCAN-D4": 3.38, "B2GP-PLYP-D3(BJ)": 3.5, "CCSD(T)": 3.49}, {"member": "e⁻ + AlCl2(OSiMe3) → AlCl(OSiMe3) + Cl⁻ (X = Cl)", "ωB97M-V": 1.53, "PBE0-D3(BJ)": 1.38, "r²SCAN-D4": 1.38, "B2GP-PLYP-D3(BJ)": 1.46, "CCSD(T)": 1.53}], "agreement": {"margin": 0.05, "all methods": {"on_each_member's_sign": {"agree": 3, "disagree": 0}, "on_each_pair's_order": {"agree": 3, "disagree": 0}}, "PBE0-D3(BJ) against ωB97M-V": {"on_each_member's_sign": {"agree": 3, "disagree": 0}, "on_each_pair's_order": {"agree": 3, "disagree": 0}, "mean_difference": -0.123, "mean_absolute_difference_as_percent_of_the_mean_size": 4.6, "mean_absolute_difference_in_changes_between_members_as_percent_of_their_mean_size": 2.4}, "r²SCAN-D4 against ωB97M-V": {"on_each_member's_sign": {"agree": 3, "disagree": 0}, "on_each_pair's_order": {"agree": 3, "disagree": 0}, "mean_difference": -0.173, "mean_absolute_difference_as_percent_of_the_mean_size": 6.5, "mean_absolute_difference_in_changes_between_members_as_percent_of_their_mean_size": 2.4}, "B2GP-PLYP-D3(BJ) against ωB97M-V": {"on_each_member's_sign": {"agree": 3, "disagree": 0}, "on_each_pair's_order": {"agree": 3, "disagree": 0}, "mean_difference": -0.0133, "mean_absolute_difference_as_percent_of_the_mean_size": 3.3, "mean_absolute_difference_in_changes_between_members_as_percent_of_their_mean_size": 9.3}, "CCSD(T) against ωB97M-V": {"on_each_member's_sign": {"agree": 3, "disagree": 0}, "on_each_pair's_order": {"agree": 3, "disagree": 0}, "mean_difference": -0.0333, "mean_absolute_difference_as_percent_of_the_mean_size": 1.3, "mean_absolute_difference_in_changes_between_members_as_percent_of_their_mean_size": 4.4}}}, {"quantity": "the threshold at 0 K of dissociative ionisation, in eV", "methods_and_checks": ["A threshold is the least energy that an electron has to bring for the parts at rest, with no barrier or resonance calculated, and a negative one means that the step gives out energy. Single points in PySCF, in a triple-zeta basis with diffuse functions (quadruple zeta for CCSD(T)), on ωB97X-D3(BJ) structures, with a shared spin–orbit shift and, unless the value is vertical, zero-point energy. A member may never have been made. Each ion has the lowest form that any start reached. Other isomers weren't searched for, and may lie lower. The check that follows covers only the members that are marked as within it. On 16 measured thresholds of dissociative ionisation (of halomethanes, three hydrides and three carbonyls), ωB97M-V is off by a mean of 0.25 eV (2.1%), which passes the limit of 3% that was set beforehand, as do its trends."], "members": [{"member": "e⁻ + AlH2(OSiMe3) → AlH(OSiMe3)⁺ (rearranged) + H + 2 e⁻ (X = H)", "note": "AlH(OSiMe3)⁺ has 1 new Al–C contact at a bonding distance (2.08 Å) and 1 new Al–Si contact at a bonding distance (2.48 Å). So this value isn't comparable with an intact ion's.", "ωB97M-V": 9.96, "PBE0-D3(BJ)": 9.81, "r²SCAN-D4": 9.89, "B2GP-PLYP-D3(BJ)": 9.99, "CCSD(T)": 10.11}, {"member": "e⁻ + AlMe2(OSiMe3) → AlMe(OSiMe3)⁺ (rearranged) + CH3 + 2 e⁻ (X = Me)", "note": "AlMe(OSiMe3)⁺ has 1 new Al–Si contact at a bonding distance (2.50 Å) and 1 new Al–C contact at a bonding distance (2.12 Å). So this value isn't comparable with an intact ion's.", "ωB97M-V": 9.66, "PBE0-D3(BJ)": 9.54, "r²SCAN-D4": 9.45, "B2GP-PLYP-D3(BJ)": 9.66, "CCSD(T)": 9.79}, {"member": "e⁻ + AlCl2(OSiMe3) → AlCl(OSiMe3)⁺ (rearranged) + Cl + 2 e⁻ (X = Cl)", "note": "AlCl(OSiMe3)⁺ has 1 new Al–C contact at a bonding distance (2.04 Å) and 1 new Al–Si contact at a bonding distance (2.47 Å). So this value isn't comparable with an intact ion's.", "ωB97M-V": 11.73, "PBE0-D3(BJ)": 11.64, "r²SCAN-D4": 11.72, "B2GP-PLYP-D3(BJ)": 11.78, "CCSD(T)": 11.87}], "agreement": {"margin": 0.05, "all methods": {"on_each_member's_sign": {"agree": 3, "disagree": 0}, "on_each_pair's_order": {"agree": 3, "disagree": 0}}, "PBE0-D3(BJ) against ωB97M-V": {"on_each_member's_sign": {"agree": 3, "disagree": 0}, "on_each_pair's_order": {"agree": 3, "disagree": 0}, "mean_difference": -0.12, "mean_absolute_difference_as_percent_of_the_mean_size": 1.1, "mean_absolute_difference_in_changes_between_members_as_percent_of_their_mean_size": 2.9}, "r²SCAN-D4 against ωB97M-V": {"on_each_member's_sign": {"agree": 3, "disagree": 0}, "on_each_pair's_order": {"agree": 3, "disagree": 0}, "mean_difference": -0.0967, "mean_absolute_difference_as_percent_of_the_mean_size": 0.9, "mean_absolute_difference_in_changes_between_members_as_percent_of_their_mean_size": 9.7}, "B2GP-PLYP-D3(BJ) against ωB97M-V": {"on_each_member's_sign": {"agree": 3, "disagree": 0}, "on_each_pair's_order": {"agree": 3, "disagree": 0}, "mean_difference": 0.0267, "mean_absolute_difference_as_percent_of_the_mean_size": 0.3, "mean_absolute_difference_in_changes_between_members_as_percent_of_their_mean_size": 2.4}, "CCSD(T) against ωB97M-V": {"on_each_member's_sign": {"agree": 3, "disagree": 0}, "on_each_pair's_order": {"agree": 3, "disagree": 0}, "mean_difference": 0.14, "mean_absolute_difference_as_percent_of_the_mean_size": 1.3, "mean_absolute_difference_in_changes_between_members_as_percent_of_their_mean_size": 1.0}}}, {"quantity": "the threshold at 0 K of dissociative attachment, with the electron on what remains, in eV", "methods_and_checks": ["A threshold is the least energy that an electron has to bring for the parts at rest, with no barrier or resonance calculated, and a negative one means that the step gives out energy. Single points in PySCF, in a triple-zeta basis with diffuse functions (quadruple zeta for CCSD(T)), on ωB97X-D3(BJ) structures, with a shared spin–orbit shift and, unless the value is vertical, zero-point energy. A member may never have been made. Each ion has the lowest form that any start reached. Other isomers weren't searched for, and may lie lower. Thresholds of attachment aren't checked against measurements."], "members": [{"member": "e⁻ + AlH2(OSiMe3) → AlH(OSiMe3)⁻ + H (X = H)", "ωB97M-V": 2.34, "PBE0-D3(BJ)": 2.24, "r²SCAN-D4": 2.35, "B2GP-PLYP-D3(BJ)": 2.39, "CCSD(T)": 2.31}, {"member": "e⁻ + AlMe2(OSiMe3) → AlMe(OSiMe3)⁻ + CH3 (X = Me)", "ωB97M-V": 2.42, "PBE0-D3(BJ)": 2.35, "r²SCAN-D4": 2.28, "B2GP-PLYP-D3(BJ)": 2.39, "CCSD(T)": 2.29}, {"member": "e⁻ + AlCl2(OSiMe3) → AlCl(OSiMe3)⁻ + Cl (X = Cl)", "ωB97M-V": 2.95, "PBE0-D3(BJ)": 2.96, "r²SCAN-D4": 3.12, "B2GP-PLYP-D3(BJ)": 3.01, "CCSD(T)": 2.94}], "agreement": {"margin": 0.05, "all methods": {"on_each_member's_sign": {"agree": 3, "disagree": 0}, "on_each_pair's_order": {"agree": 2, "disagree": 1}}, "PBE0-D3(BJ) against ωB97M-V": {"on_each_member's_sign": {"agree": 3, "disagree": 0}, "on_each_pair's_order": {"agree": 3, "disagree": 0}, "mean_difference": -0.0533, "mean_absolute_difference_as_percent_of_the_mean_size": 2.3, "mean_absolute_difference_in_changes_between_members_as_percent_of_their_mean_size": 18.0}, "r²SCAN-D4 against ωB97M-V": {"on_each_member's_sign": {"agree": 3, "disagree": 0}, "on_each_pair's_order": {"agree": 2, "disagree": 1}, "mean_difference": 0.0133, "mean_absolute_difference_as_percent_of_the_mean_size": 4.2, "mean_absolute_difference_in_changes_between_members_as_percent_of_their_mean_size": 50.8}, "B2GP-PLYP-D3(BJ) against ωB97M-V": {"on_each_member's_sign": {"agree": 3, "disagree": 0}, "on_each_pair's_order": {"agree": 2, "disagree": 0, "too_close_to_tell": 1}, "mean_difference": 0.0267, "mean_absolute_difference_as_percent_of_the_mean_size": 1.8, "mean_absolute_difference_in_changes_between_members_as_percent_of_their_mean_size": 14.8}, "CCSD(T) against ωB97M-V": {"on_each_member's_sign": {"agree": 3, "disagree": 0}, "on_each_pair's_order": {"agree": 2, "disagree": 0, "too_close_to_tell": 1}, "mean_difference": -0.0567, "mean_absolute_difference_as_percent_of_the_mean_size": 2.2, "mean_absolute_difference_in_changes_between_members_as_percent_of_their_mean_size": 19.7}}}]}